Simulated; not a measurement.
{"formula": "C10H8N4", "space_group": "P-1", "property": "electric field gradients and quadrupole couplings", "method": {"name": "r²SCAN+rVV10", "program": "dft", "known_error": "In our tests on 74 crystals, 83 quadrupole couplings of various elements lay typically 10% from the measured ones, and within 25% four times in five, though small ones can be far off."}, "notes": ["The gradients are for atoms at rest. Vzz is the tensor's principal value of largest size. A coupling is the size of eQVzz/h, for the isotope's tabulated quadrupole moment Q (Stone, IAEA, INDC(NDS)-0833, 2021). A site's number counts its element's sites in the structure's order.", "Our tests had no ²H, and no ¹⁴N in a molecule. Where water or a CH₃, NH₃ or NH₄ group turns, a measured coupling is an average, and can be far smaller."], "caution": "The crystal's structure or ground state is in some doubt; see the notes after the results.", "values": {"sites": {"C1": {"Vzz_1e21_V_per_m2": 3.01, "asymmetry": 0.18}, "C2": {"Vzz_1e21_V_per_m2": 3.24, "asymmetry": 0.59}, "C3": {"Vzz_1e21_V_per_m2": -2.88, "asymmetry": 0.77}, "C4": {"Vzz_1e21_V_per_m2": 2.84, "asymmetry": 0.18}, "C5": {"Vzz_1e21_V_per_m2": 3.31, "asymmetry": 0.61}, "H1": {"Vzz_1e21_V_per_m2": 2.68, "asymmetry": 0.07, "isotope": "2H", "quadrupole_coupling_size_MHz": 0.185, "highest_NQR_line_MHz": 0.142}, "H2": {"Vzz_1e21_V_per_m2": 2.83, "asymmetry": 0.06, "isotope": "2H", "quadrupole_coupling_size_MHz": 0.195, "highest_NQR_line_MHz": 0.149}, "H3": {"Vzz_1e21_V_per_m2": 2.9, "asymmetry": 0.05, "isotope": "2H", "quadrupole_coupling_size_MHz": 0.201, "highest_NQR_line_MHz": 0.153}, "H4": {"Vzz_1e21_V_per_m2": 2.67, "asymmetry": 0.09, "isotope": "2H", "quadrupole_coupling_size_MHz": 0.185, "highest_NQR_line_MHz": 0.143}, "N1": {"Vzz_1e21_V_per_m2": -10.9, "asymmetry": 0.41, "Vzz_axis": "at 59° to its shortest bond (to N)", "isotope": "14N", "quadrupole_coupling_size_MHz": 5.38, "highest_NQR_line_MHz": 4.59}, "N2": {"Vzz_1e21_V_per_m2": -10.0, "asymmetry": 0.36, "Vzz_axis": "at 59° to its shortest bond (to C)", "isotope": "14N", "quadrupole_coupling_size_MHz": 4.96, "highest_NQR_line_MHz": 4.17}}}, "structure": {"cell": {"a": 3.652, "b": 5.743, "c": 10.215, "alpha": 89.51, "beta": 96.39, "gamma": 97.5}, "sites": [["C", "2i", 0.0164, 0.3602, 0.1998], ["C", "2i", 0.039, 0.6052, 0.6697], ["C", "2i", 0.0789, 0.8646, 0.8534], ["C", "2i", 0.2419, 0.0427, 0.7767], ["C", "2i", 0.2947, 0.9881, 0.649], ["H", "2i", 0.0425, 0.5652, 0.3778], ["H", "2i", 0.1328, 0.5022, 0.1401], ["H", "2i", 0.3289, 0.2168, 0.8176], ["H", "2i", 0.4246, 0.1208, 0.5862], ["N", "2i", -0.0101, 0.1044, 0.015], ["N", "2i", 0.1926, 0.7745, 0.5949]], "relaxed_in": "r²SCAN+rVV10", "starting_structure": "a measured one from the Crystallography Open Database"}, "ground_state": {"method": "r²SCAN+rVV10", "program": "dft", "energy_above_hull_meV_per_atom": 300, "magnetic_order": "none"}, "notes_on_the_results": {"notes": ["By Löwdin's projections, N1's p orbital along the axis of Vzz holds 1.55 electrons, and the two across it 1.05 each on average; N2's p orbital along the axis of Vzz holds 1.62 electrons, and the two across it 1.13 each on average. These counts move charge from anions to cations, so they compare only between sites with like neighbours, and to about 0.03 electron. In our tests such counts followed large changes of a gradient, but not always those of about 10%.", "The remaining notes are on the crystal's structure and ground state.", "Its volume ends 6% smaller than in the measured structure from which it began. The calculation leaves out thermal and zero-point expansion.", "In our tests on crystals of molecules, so narrow a gap in r²SCAN+rVV10 was typically 25 to 40% narrower than HSE06's, which may itself be too narrow."]}, "run_times": {"this_property": ["r²SCAN+rVV10 single point with electric field gradients (22 atoms, 180 k-points): 6 s on 16 vCPUs (AMD EPYC).", "r²SCAN+rVV10 single point (22 atoms, 180 k-points): 7 s on 16 vCPUs (AMD EPYC).", "Together these used 3.5 vCPU-minutes."]}}